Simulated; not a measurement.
{"material": "P6₃/mmc Mg(10-10) on I4₁/amd YSi₂(103)", "family": "joints between two conductors", "design": {"substrate": "YSi2", "film": "Mg", "fit": 1}, "method": "One abrupt interface between two stoichiometric slabs in vacuum, at 0 K, with the film strained to the substrate. Indices are on the axes of each space group's standard setting. Each crystal was relaxed beforehand in r²SCAN+rVV10 in VASP. The learned potential PET-MAD ranked its faces and endings, and with D3 chose the arrangement, and but for magnetic metals and some other magnets set the film's thinning and inner displacements and each slab's far face, which DFT holds as they are. r²SCAN+rVV10 in our DFT code (PAW, 480 eV, dipole correction) relaxed up to 6 Å on each side of the interface, and the same atoms of each slab alone, for up to three pairs of endings. The values are those of the pair with the highest work of separation less the cost of its two cuts, which is the potential's less what the bare slabs gain in DFT.", "check_against_measurements": {"summary": "The works were compared with published values for 30 pairs. The 6 pairs of solid elements, whose values rest on estimated surface energies, were 0.27 J/m² off (root mean square), but the 24 of a metal on a carbide, nitride or boride, mostly measured as liquid drops and then raised by 28% (the median by which the solid metals' calculated surface energies exceed their liquids' measured surface tensions), were 1.3 J/m² too high on average, and their differences hardly beat predicting none (1.15 against 1.26 J/m²). The work functions of 41 faces, nearly all of elements, were 0.31 eV off, and 0.11 eV too low on average. Works between other compounds, and the distance, are unchecked. About a fifth of the library was added after this comparison: most of its magnets, ordered alloys and semimetals, every crystal of over 24 atoms, and those with Pr, Nd or a noble gas.", "properties": {"work of separation": {"bar": "missed, with an error in a change of 1.18 J/m², against a bar of 0.45 and 1.44 for predicting no change", "least_change_taken_as_resolved": "1.45 J/m²"}, "contact potential": {"bar": "missed, with an error in a change of 0.41 eV, against a bar of 0.30 and 0.82 for predicting no change", "least_change_taken_as_resolved": "0.45 eV"}}}, "warnings": ["Nothing tests how far the two crystals would react in time, or whether this interface could be grown. Other faces, endings or oxygen contents can give very different values."], "substrate": {"formula": "YSi2", "space_group": "I4_1/amd", "lattice_lengths_A": [3.953, 3.953, 14.593], "face": "(103)", "cells_in_the_ending": 1, "outer_planes_before_relaxing": "Si, YSi at 0.8 Å, YSi at 1.6 Å, Si at 2.3 Å", "on_the_relaxed_bare_face": "each element's outermost atom lies at a depth of 0.0 Å for Si and 0.9 Å for Y", "bare_work_function_eV": 4.31}, "film": {"formula": "Mg", "space_group": "P6_3/mmc", "lattice_lengths_A": [3.142, 3.142, 5.236], "face": "(10-10)", "cells_in_the_ending": 1, "outer_planes_before_relaxing": "Mg, Mg at 0.9 Å, Mg at 2.7 Å", "note": "The lattice lengths are the unstrained crystal's, and the bare levels the strained film's.", "bare_work_function_eV": 3.61}, "fit": "9 cells of Mg(10-10) on 4 of YSi₂(103), with [1-210] along [3-1-1], in 148.7 Å² and 186 atoms; the film is strained by +1.9% and −1.5% in the plane and −0.3% along its normal", "values": {"work_of_separation_J_per_m2": 1.37, "shortest_distance_across_A": 2.56, "contact_potential_eV": -0.69}, "standard_errors": {}, "definitions": {"work_of_separation_J_per_m2": "The energy to part the interface into two relaxed slabs, with the film still strained.", "shortest_distance_across_A": "The shortest distance between an atom of the substrate and one of the film.", "contact_potential_eV": "The film's work function less the substrate's, on the bare faces that join."}, "search": ["the learned potential PET-MAD, with D3's dispersion, relaxed 32 placings, and has a work of separation of 1.46 J/m² for this one", "YSi₂ ends, before relaxing and in one cell of its face, in Si, YSi at 0.8 Å, YSi at 1.6 Å, Si at 2.3 Å", "Mg ends, before relaxing and in one cell of its face, in Mg, Mg at 0.9 Å, Mg at 2.7 Å"], "other_endings": [], "bonding": "shortest distance across 2.56 Å (Mg–Si, the film's atom first); contacts within 1.17 times their covalent radii and 0.7 Å of both atoms' shortest: Mg–Si 12.8 per nm² at 2.56–2.91 Å, Mg–Y 4.0 per nm² at 3.13–3.51 Å", "structure": {"cell_A": [[1.976, 9.402, 0.0], [-15.811, 0.0, 0.0], [0.0, 0.0, 38.4]], "symbols": "Si Si Y Y Si Si Si Si Y Y Si Si Si Si Y Y Si Si Si Si Y Y Si Si Si Si Y Y Si Si Si Si Y Y Si Si Si Si Y Y Si Si Si Si Y Y Si Si Si Si Y Y Si Si Si Si Y Y Si Si Si Si Y Y Si Si Si Si Y Y Si Si Si Si Y Y Si Si Si Si Y Y Si Si Si Si Y Y Si Si Si Si Y Y Si Si Mg Mg Mg Mg Mg Mg Mg Mg Mg Mg Mg Mg Mg Mg Mg Mg Mg Mg Mg Mg Mg Mg Mg Mg Mg Mg Mg Mg Mg Mg Mg Mg Mg Mg Mg Mg Mg Mg Mg Mg Mg Mg Mg Mg Mg Mg Mg Mg Mg Mg Mg Mg Mg Mg Mg Mg Mg Mg Mg Mg Mg Mg Mg Mg Mg Mg Mg Mg Mg Mg Mg Mg Mg Mg Mg Mg Mg Mg Mg Mg Mg Mg Mg Mg Mg Mg Mg Mg Mg Mg", "substrate_atoms": 96, "positions_from_the_learned_potential_A": [[-11.86, 4.58, 7.01], [-11.86, 8.68, 7.57], [-9.89, 2.51, 7.85], [-9.89, 6.44, 8.46], [-11.86, 0.24, 8.4], [-11.86, 4.23, 9.27], [-11.86, 1.96, 10.03], [-11.86, 5.99, 10.8], [-11.86, 9.13, 10.78], [-9.88, 3.79, 11.58], [-9.88, 6.95, 11.54], [-11.86, 1.56, 12.3], [-9.88, 8.75, 13.04], [-11.86, 3.38, 13.81], [-11.87, 6.52, 13.8], [-9.89, 1.23, 14.62], [-9.88, 4.34, 14.59], [-9.88, 8.44, 15.35], [-9.88, 6.17, 16.04], [-11.88, 0.78, 16.98], [-11.84, 3.89, 16.86], [-11.91, 7.9, 17.45], [-9.83, 1.74, 17.92], [-9.81, 5.82, 18.32], [-7.91, 4.58, 7.01], [-7.91, 8.68, 7.57], [-5.93, 2.51, 7.85], [-5.94, 6.44, 8.46], [-7.9, 0.24, 8.4], [-7.91, 4.23, 9.27], [-7.91, 1.96, 10.03], [-7.91, 5.99, 10.8], [-7.91, 9.13, 10.78], [-5.93, 3.79, 11.58], [-5.93, 6.95, 11.54], [-7.91, 1.56, 12.3], [-5.93, 8.75, 13.04], [-7.91, 3.37, 13.81], [-7.91, 6.53, 13.79], [-5.94, 1.2, 14.56], [-5.93, 4.32, 14.58], [-5.95, 8.41, 15.33], [-5.94, 6.14, 16.04], [-7.89, 0.74, 16.93], [-7.92, 3.92, 16.85], [-7.89, 7.93, 17.52], [-5.88, 1.78, 17.7], [-5.93, 5.74, 18.31], [-3.96, 4.58, 7.01], [-3.95, 8.68, 7.57], [-1.98, 2.51, 7.85], [-1.98, 6.44, 8.46], [-3.95, 0.24, 8.4], [-3.96, 4.23, 9.27], [-3.96, 1.96, 10.03], [-3.96, 5.99, 10.8], [-3.96, 9.13, 10.78], [-1.98, 3.79, 11.58], [-1.98, 6.95, 11.54], [-3.95, 1.56, 12.3], [-1.98, 8.75, 13.04], [-3.96, 3.36, 13.82], [-3.96, 6.5, 13.79], [-1.97, 1.18, 14.57], [-1.98, 4.29, 14.6], [-1.99, 8.35, 15.3], [-2.0, 6.09, 16.07], [-3.95, 0.68, 16.88], [-3.94, 3.89, 16.91], [-3.96, 7.89, 17.43], [-1.99, 1.62, 17.8], [-2.03, 5.74, 18.37], [-0.01, 4.58, 7.01], [-0.0, 8.68, 7.57], [-13.84, 2.51, 7.85], [-13.84, 6.44, 8.46], [0.0, 0.24, 8.4], [-0.0, 4.23, 9.27], [-0.01, 1.96, 10.03], [-0.0, 5.99, 10.8], [-0.0, 9.13, 10.78], [-13.84, 3.79, 11.58], [-13.84, 6.95, 11.54], [0.0, 1.56, 12.3], [-13.83, 8.75, 13.04], [0.0, 3.37, 13.82], [0.0, 6.49, 13.8], [-13.83, 1.21, 14.59], [-13.83, 4.32, 14.6], [-13.83, 8.36, 15.32], [-13.83, 6.1, 16.11], [0.01, 0.72, 16.91], [0.01, 3.91, 16.87], [-0.02, 7.82, 17.4], [-13.88, 1.82, 17.9], [-13.79, 5.72, 18.43], [-14.78, 0.86, 31.39], [-11.92, 1.91, 30.65], [-14.45, 2.43, 28.72], [-11.6, 3.48, 27.89], [-14.78, 0.87, 26.03], [-11.93, 1.91, 25.14], [-14.42, 2.44, 23.24], [-11.6, 3.41, 22.43], [-14.62, 0.77, 20.42], [-11.86, 1.78, 19.78], [-4.02, 1.91, 31.39], [-1.16, 2.95, 30.65], [-3.69, 3.48, 28.72], [-0.84, 4.53, 27.89], [-4.02, 1.91, 26.03], [-1.17, 2.96, 25.14], [-3.7, 3.46, 23.21], [-0.87, 4.53, 22.51], [-4.01, 1.83, 20.36], [-1.31, 3.16, 19.86], [-9.07, 2.95, 31.39], [-6.21, 4.0, 30.65], [-8.74, 4.52, 28.72], [-5.89, 5.57, 27.89], [-9.07, 2.96, 26.03], [-6.22, 4.0, 25.14], [-8.75, 4.5, 23.22], [-5.9, 5.5, 22.51], [-9.14, 3.05, 20.33], [-6.23, 3.62, 19.75], [-13.46, 7.13, 31.39], [-10.61, 8.18, 30.65], [-13.13, 8.7, 28.72], [-12.25, 0.35, 27.89], [-13.47, 7.14, 26.03], [-10.61, 8.18, 25.14], [-13.13, 8.73, 23.31], [-12.24, 0.35, 22.51], [-13.35, 7.37, 20.56], [-10.25, 8.01, 20.08], [-2.7, 8.18, 31.39], [0.15, 9.22, 30.65], [-4.35, 0.35, 28.72], [-1.49, 1.39, 27.89], [-2.7, 8.18, 26.03], [0.15, 9.23, 25.14], [-4.32, 0.34, 23.18], [-1.45, 1.47, 22.53], [-2.47, 8.01, 20.4], [0.28, 9.39, 20.07], [-7.75, 9.22, 31.39], [-6.87, 0.86, 30.65], [-9.4, 1.39, 28.72], [-6.54, 2.44, 27.89], [-7.76, 9.23, 26.03], [-6.88, 0.87, 25.14], [-9.41, 1.43, 23.3], [-6.55, 2.41, 22.45], [-7.68, 9.35, 20.65], [-6.86, 0.71, 19.9], [-14.12, 4.0, 31.39], [-11.26, 5.04, 30.65], [-13.79, 5.57, 28.72], [-10.94, 6.61, 27.89], [-14.12, 4.0, 26.03], [-11.27, 5.05, 25.14], [-13.8, 5.54, 23.11], [-10.95, 6.57, 22.57], [-14.16, 3.68, 20.23], [-11.59, 5.09, 20.01], [-3.36, 5.04, 31.39], [-0.5, 6.09, 30.65], [-3.03, 6.61, 28.72], [-0.18, 7.66, 27.89], [-3.36, 5.05, 26.03], [-0.51, 6.09, 25.14], [-3.07, 6.61, 23.2], [-0.15, 7.67, 22.55], [-3.64, 5.03, 20.39], [-0.12, 6.02, 20.08], [-8.41, 6.09, 31.39], [-5.56, 7.13, 30.65], [-8.08, 7.66, 28.72], [-5.23, 8.7, 27.89], [-8.41, 6.09, 26.03], [-5.56, 7.14, 25.14], [-8.09, 7.62, 23.2], [-5.23, 8.79, 22.65], [-8.11, 5.94, 20.37], [-5.51, 7.36, 20.24]], "relaxed_positions_A": [[-11.86, 4.58, 7.01], [-11.86, 8.68, 7.57], [-9.89, 2.51, 7.85], [-9.89, 6.44, 8.46], [-11.86, 0.24, 8.4], [-11.86, 4.23, 9.27], [-11.86, 1.96, 10.03], [-11.86, 5.99, 10.8], [-11.86, 9.13, 10.78], [-9.88, 3.79, 11.58], [-9.88, 6.95, 11.54], [-11.86, 1.56, 12.3], [-9.88, 8.75, 13.04], [-11.85, 3.39, 13.82], [-11.87, 6.53, 13.79], [-9.88, 1.21, 14.55], [-9.87, 4.35, 14.59], [-9.87, 8.46, 15.35], [-9.87, 6.21, 16.03], [-11.85, 0.8, 16.99], [-11.83, 3.9, 16.82], [-11.9, 7.93, 17.43], [-9.82, 1.78, 17.95], [-9.8, 5.85, 18.3], [-7.91, 4.58, 7.01], [-7.91, 8.68, 7.57], [-5.93, 2.51, 7.85], [-5.94, 6.44, 8.46], [-7.9, 0.24, 8.4], [-7.91, 4.23, 9.27], [-7.91, 1.96, 10.03], [-7.91, 5.99, 10.8], [-7.91, 9.13, 10.78], [-5.93, 3.79, 11.58], [-5.93, 6.95, 11.54], [-7.91, 1.56, 12.3], [-5.93, 8.75, 13.04], [-7.9, 3.39, 13.82], [-7.91, 6.54, 13.78], [-5.93, 1.18, 14.53], [-5.92, 4.33, 14.58], [-5.95, 8.44, 15.34], [-5.94, 6.19, 16.01], [-7.89, 0.78, 16.95], [-7.9, 3.93, 16.81], [-7.89, 7.97, 17.52], [-5.87, 1.77, 17.72], [-5.93, 5.76, 18.27], [-3.96, 4.58, 7.01], [-3.95, 8.68, 7.57], [-1.98, 2.51, 7.85], [-1.98, 6.44, 8.46], [-3.95, 0.24, 8.4], [-3.96, 4.23, 9.27], [-3.96, 1.96, 10.03], [-3.96, 5.99, 10.8], [-3.96, 9.13, 10.78], [-1.98, 3.79, 11.58], [-1.98, 6.95, 11.54], [-3.95, 1.56, 12.3], [-1.98, 8.75, 13.04], [-3.95, 3.38, 13.82], [-3.96, 6.52, 13.78], [-1.96, 1.17, 14.53], [-1.97, 4.31, 14.59], [-2.0, 8.37, 15.31], [-1.99, 6.13, 16.06], [-3.94, 0.7, 16.88], [-3.95, 3.9, 16.85], [-3.96, 7.92, 17.42], [-1.97, 1.62, 17.79], [-2.06, 5.74, 18.34], [-0.01, 4.58, 7.01], [-0.0, 8.68, 7.57], [-13.84, 2.51, 7.85], [-13.84, 6.44, 8.46], [0.0, 0.24, 8.4], [-0.0, 4.23, 9.27], [-0.01, 1.96, 10.03], [-0.0, 5.99, 10.8], [-0.0, 9.13, 10.78], [-13.84, 3.79, 11.58], [-13.84, 6.95, 11.54], [0.0, 1.56, 12.3], [-13.83, 8.75, 13.04], [0.01, 3.38, 13.82], [-0.0, 6.51, 13.79], [-13.83, 1.19, 14.54], [-13.82, 4.34, 14.6], [-13.84, 8.37, 15.32], [-13.82, 6.13, 16.11], [0.04, 0.73, 16.91], [0.01, 3.89, 16.82], [-0.02, 7.85, 17.39], [-13.86, 1.8, 17.92], [-13.8, 5.7, 18.43], [-14.73, 0.88, 31.53], [-11.88, 1.93, 30.79], [-14.41, 2.45, 28.85], [-11.55, 3.5, 28.03], [-14.74, 0.89, 26.16], [-11.88, 1.93, 25.28], [-14.4, 2.45, 23.37], [-11.57, 3.44, 22.52], [-14.63, 0.81, 20.52], [-11.85, 1.81, 19.82], [-3.97, 1.93, 31.53], [-1.12, 2.97, 30.79], [-3.65, 3.5, 28.85], [-0.79, 4.54, 28.03], [-3.98, 1.93, 26.16], [-1.12, 2.98, 25.28], [-3.66, 3.48, 23.38], [-0.84, 4.54, 22.58], [-4.0, 1.87, 20.58], [-1.29, 3.15, 19.87], [-9.02, 2.97, 31.53], [-6.17, 4.02, 30.79], [-8.7, 4.54, 28.85], [-5.84, 5.59, 28.03], [-9.03, 2.98, 26.16], [-6.17, 4.02, 25.28], [-8.72, 4.51, 23.34], [-5.87, 5.5, 22.59], [-9.09, 3.01, 20.49], [-6.18, 3.66, 19.78], [-13.42, 7.15, 31.53], [-10.56, 8.2, 30.79], [-13.09, 8.72, 28.85], [-12.21, 0.37, 28.03], [-13.42, 7.16, 26.16], [-10.57, 8.2, 25.28], [-13.1, 8.74, 23.4], [-12.22, 0.37, 22.59], [-13.35, 7.34, 20.63], [-10.27, 8.04, 20.1], [-2.66, 8.2, 31.53], [0.2, 9.24, 30.79], [-4.31, 0.36, 28.85], [-1.45, 1.41, 28.03], [-2.66, 8.2, 26.16], [0.19, 9.25, 25.28], [-4.29, 0.37, 23.34], [-1.42, 1.49, 22.59], [-2.51, 8.08, 20.51], [0.27, 9.42, 20.1], [-7.71, 9.24, 31.53], [-6.83, 0.88, 30.79], [-9.36, 1.41, 28.85], [-6.5, 2.45, 28.03], [-7.71, 9.24, 26.16], [-6.83, 0.89, 25.28], [-9.38, 1.44, 23.41], [-6.52, 2.43, 22.54], [-7.68, 9.34, 20.75], [-6.86, 0.74, 19.95], [-14.07, 4.02, 31.53], [-11.22, 5.06, 30.79], [-13.75, 5.59, 28.85], [-10.89, 6.63, 28.03], [-14.08, 4.02, 26.16], [-11.23, 5.07, 25.28], [-13.77, 5.55, 23.24], [-10.9, 6.58, 22.63], [-14.15, 3.75, 20.45], [-11.54, 5.08, 20.01], [-3.31, 5.06, 31.53], [-0.46, 6.11, 30.79], [-2.99, 6.63, 28.85], [-0.13, 7.68, 28.03], [-3.32, 5.07, 26.16], [-0.47, 6.11, 25.28], [-3.02, 6.63, 23.32], [-0.13, 7.7, 22.63], [-3.55, 5.06, 20.52], [-0.17, 6.05, 20.09], [-8.37, 6.11, 31.53], [-5.51, 7.15, 30.79], [-8.04, 7.68, 28.85], [-5.18, 8.72, 28.03], [-8.37, 6.11, 26.16], [-5.52, 7.16, 25.28], [-8.05, 7.64, 23.32], [-5.18, 8.79, 22.72], [-8.16, 5.94, 20.46], [-5.53, 7.33, 20.26]], "largest_force_eV_per_A": 0.036}, "run_times": ["structure search with the learned potential PET-MAD and D3 (186 atoms): 251 s on 16 vCPUs (AMD EPYC).", "r²SCAN+rVV10 relaxation of a slab in our DFT code, 3 runs (90 to 186 atoms): 44 to 509 s each on 16 vCPUs (AMD EPYC).", "r²SCAN+rVV10 single point of a slab in our DFT code, 3 runs (90 to 186 atoms): 66 to 254 s each on 16 vCPUs (AMD EPYC)."]}